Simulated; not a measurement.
{"formula": "FeWO4", "space_group": "Cmmm", "property": "Bader charges", "method": {"name": "r²SCAN+U (U = 2.5 eV on Fe and 3 eV on W), with Bader's analysis of the density", "program": "our DFT code", "known_error": "In our tests on over 100 crystals, our DFT code's and VASP's mean charges of an element differed by 0.01 e in the median, and by about 0.3 e at most, in perchlorates, where our DFT code's match a calculation with all the electrons."}, "notes": ["A Bader charge is not an oxidation state: in a salt it's usually smaller, and in an alloy it also counts how the atoms share the space.", "Our own script averages the atoms' charges, and gives any maximum of the density on a bond between two like atoms of a non-metal or metalloid to those atoms.", "The values leave out spin–orbit coupling.", "The remaining notes are on the crystal's structure and ground state.", "The gap in r²SCAN+U may be too narrow, but a U on Mo or W can also open a gap in a crystal that is really a metal.", "The magnetic orders were compared without spin–orbit coupling, which is strong on W, and can change which is lowest.", "r²SCAN+U can choose the wrong magnetic order, or give one to a crystal that really has none."], "caution": "The crystal's structure or ground state is in some doubt; see the notes after the results.", "values": {"mean_charges_e": {"Fe": 1.99, "W": 2.91, "O": -1.23}, "mean_basin_volumes_Å3": {"Fe": 7.6, "W": 9.7, "O": 12.1}}, "structure": {"cell": {"a": 6.437, "b": 6.542, "c": 3.121}, "sites": [["Fe", "2a", 0, 0, 0], ["W", "2c", 0.5, 0, 0.5], ["O", "4h", 0.2042, 0, 0.5], ["O", "4i", 0, 0.3063, 0]], "relaxed_in": "r²SCAN+U (U = 2.5 eV on Fe and 3 eV on W)", "starting_structure": "a calculated one from the Alexandria database"}, "ground_state": {"method": "r²SCAN+U", "program": "our DFT code", "energy_above_hull_meV_per_atom": 79, "magnetic_order": "antiferromagnetic"}, "notes_on_the_results": {"notes": ["The remaining notes are on the crystal's structure and ground state.", "The crystal lies 79 meV per atom above another structure of this formula, a measured one (COD 9008124) in space group P2/c.", "A U works against bonds between atoms of Mo or W, and favours moments in their place. In this crystal, atoms of Mo or W have moments, and their polyhedra share edges or faces. Not all such neighbours really bond. But if these do, their moments, their couplings and the gap may be false, and a form with shorter bonds may be more stable. An oxide may also seem much more stable than it is: of 36 with such moments, the U lowered the energy above the hull in 28, and by over 100 meV per atom in 11."]}, "run_times": {"this_property": ["Our DFT code, r²SCAN+U single point with Bader charges (12 atoms, 300 k-points, spin-polarised): 51 s on 4 vCPUs (AMD EPYC)."]}}